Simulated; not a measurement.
{"material": "amorphous SiO₂/largely crystalline HfO₂ with an oxide layer of 75% Al and 25% V", "family": "dipole layers between amorphous silica and largely crystalline hafnia", "design": {"dopant": "V", "codopant": "Al", "share": 75}, "added_cations_1e14_per_cm2": {"Al": 5.44, "V": 1.81}, "method": "Learned potentials made this structure. NEP89 quenched the two films, and PET-MAD relaxed them, and then, with every mass set to 25 u, melted the middle of the stack at 5000 K, held it at 3200 K for 4.5 ps, cooled it to 1400 K in 9 ps and then to 100 K, and relaxed it. r²SCAN at 500 eV (PAW, Γ point, dipole correction) then relaxed it for up to 12 steps, towards 0.12 eV/Å. Atoms tagged 0 stayed where the potentials put them, and those tagged 2 moved as one body. The undoped stacks' and crystalline oxides' values were calculated beforehand in the DFT code, with the same PAW files. A threshold shift is the vacuum step of a blank, which is the same stack with a layer of HfO₂, less this stack's.", "check_against_measurements": "This method missed its check: for six elements, differences between mean shifts were 0.32 V off, where 0.25 was allowed and predicting no change gives 0.44. That supports a large change's direction, and not its size. The other quantities are unchecked. Measured with Al alone, in other stacks: +40 mV for each 10¹⁴/cm² (Suarez-Segovia et al., IEEE Electron Device Letters), and +0.12 V for 0.56 nm of its oxide (Zheng et al., IEEE Transactions on Electron Devices, 2022). No measured shift was compared for V.", "limits": "There is no silicon channel, gate metal or fixed charge, and the layer was put at the interface by hand. The potentials have no explicit long-range electrostatics. PET-MAD's energies favour large dipoles more than r²SCAN's do, so it probably exaggerates differences between layers. The slab's free faces can set its gap. The melt's height is fixed by an assumed volume for each oxide, which the added thickness mostly repeats.", "note": "This is one small glass. Its step scatters from glass to glass by 0.6 to 1.2 V, depending on the layer, so only the mean of many is a prediction. A state's shares are as the DFT code divides it among the atoms, and another division would give other shares.", "zero_of_the_shifts": "The blank only adds HfO₂ to HfO₂, which should shift nothing, yet its vacuum step lies 0.26 ± 0.05 V from that of the stack with no layer, for an unknown cause. So the zero of these shifts is unsure by about that much, and those from the blank were mostly more negative than the measured ones.", "threshold_shift_of_all_cells_V": {"mean": 0.284, "standard_error": 0.077, "cells": 127, "mean_from_the_stack_with_no_layer": 0.555}, "r2SCAN": {"vacuum_step_hafnia_less_silica_eV": -1.465, "slab_gap_eV": 2.306, "highest_filled_state_shares": {"Si": 0.0, "O": 0.96, "Hf": 0.03, "Al": 0.01, "V": 0.0}, "lowest_empty_state_shares": {"Si": 0.0, "O": 0.28, "Hf": 0.03, "Al": 0.0, "V": 0.68}, "threshold_shift_V": 0.217, "largest_force_left_eV_per_angstrom": 0.221, "dopants": {"Al": {"effective_coordination_number": 4.31, "oxygen_bond_angstrom": 1.807, "share_of_its_oxygens_on_Si": 0.35, "share_of_its_oxygens_on_Hf": 0.65}, "V": {"effective_coordination_number": 4.13, "oxygen_bond_angstrom": 1.74, "share_of_its_oxygens_on_Si": 0.11, "share_of_its_oxygens_on_Hf": 0.78}}, "Si_O_Si_bridges": 43, "oxygens_on_one_Si": 10, "O_O_bonds": 0}, "structure_from_the_learned_potentials": {"cell_angstrom": [10.5, 10.5, 29.0], "elements": "Si O O O O O O Si O Si O O Si O Si Si O O O O O O O Si O Si Si Si O Si O O Si O Si O O O Si Si O O O O O O Si Si O O O O O O Si Si O O O O O Si Si O O O O Si O Si O Si Hf O O Hf O O Hf Hf Hf O O Hf O O Hf O O O O O O Hf Hf O O Hf O O O O O O O O Hf O O Hf O O Hf Hf O O Hf O O O O O O Hf O Hf O O O Hf O O O Hf Hf Hf Hf O O O O O Hf Hf O O O O O Al O O O V V Al O Al O O Al O Al O Al O", "tags": "1110101010101110100110010101011000111110100101100001110011010011010000012111122211122211212122121112111211122212212212112221211112122121212122221111111111111111111111", "positions_angstrom": [[6.702, 3.889, 11.783], [3.57, 9.564, 10.463], [2.493, 3.748, 11.436], [4.388, 4.452, 6.215], [3.108, 9.68, 14.782], [7.135, 4.186, 6.148], [9.818, 5.47, 13.708], [8.097, 5.47, 6.523], [6.968, 2.386, 12.283], [2.338, 1.19, 5.959], [6.566, 1.231, 9.935], [5.652, 2.505, 7.592], [5.574, 7.432, 9.796], [6.864, 6.455, 10.072], [9.471, 5.166, 12.178], [0.326, 8.301, 8.584], [7.274, 7.693, 13.034], [5.387, 7.601, 8.192], [7.51, 8.94, 7.126], [7.14, 10.311, 12.247], [5.138, 4.292, 12.062], [2.685, 3.723, 7.927], [7.8, 0.941, 7.716], [0.976, 3.109, 11.308], [9.202, 10.196, 5.57], [6.404, 1.062, 11.541], [0.176, 9.542, 5.902], [3.564, 4.156, 12.609], [9.549, 5.746, 5.822], [3.51, 0.607, 10.875], [9.67, 6.491, 11.304], [5.148, 8.707, 5.93], [6.307, 1.23, 8.364], [0.181, 9.492, 7.516], [2.818, 8.149, 10.252], [7.784, 4.878, 12.563], [10.118, 8.518, 10.038], [4.052, 7.06, 10.253], [7.31, 5.156, 9.229], [5.132, 10.328, 6.187], [1.222, 6.707, 15.569], [1.743, 5.409, 5.987], [5.978, 4.854, 8.429], [0.653, 2.44, 12.808], [0.517, 6.892, 7.794], [3.442, 1.64, 9.601], [4.482, 8.902, 14.616], [0.481, 6.482, 6.22], [0.49, 7.967, 5.434], [2.345, 2.781, 5.501], [3.814, 0.568, 5.642], [6.085, 8.655, 10.719], [1.954, 8.402, 8.93], [1.039, 2.519, 9.769], [2.765, 4.144, 6.357], [6.256, 7.944, 6.862], [7.386, 3.956, 10.304], [5.014, 8.958, 13.103], [8.501, 5.274, 8.098], [4.814, 1.009, 11.754], [6.557, 0.323, 5.524], [7.849, 10.387, 6.455], [6.418, 8.845, 12.295], [1.736, 7.637, 11.356], [1.267, 0.123, 5.33], [10.152, 4.053, 11.263], [5.297, 0.058, 7.812], [2.272, 2.344, 8.672], [1.971, 1.234, 7.543], [5.749, 4.013, 7.038], [7.004, 6.656, 6.243], [0.116, 7.813, 11.499], [10.035, 2.22, 23.235], [4.499, 8.194, 19.799], [6.803, 6.26, 15.82], [1.097, 6.609, 17.709], [10.206, 0.115, 18.97], [3.637, 3.969, 23.662], [2.194, 7.467, 22.14], [4.785, 5.717, 23.228], [10.257, 2.665, 15.23], [4.824, 10.202, 18.186], [3.005, 7.837, 17.402], [10.033, 5.719, 23.244], [6.035, 5.718, 21.643], [6.077, 0.467, 23.609], [1.412, 1.559, 18.677], [0.086, 2.001, 17.195], [8.885, 7.47, 23.671], [7.83, 9.398, 17.833], [8.888, 0.476, 23.67], [4.699, 2.647, 19.005], [8.886, 3.968, 23.665], [4.783, 9.214, 23.234], [10.084, 8.856, 19.78], [0.784, 9.212, 21.659], [3.693, 4.797, 15.818], [7.916, 6.297, 14.247], [9.036, 7.482, 15.423], [0.828, 3.971, 23.608], [7.547, 7.62, 20.043], [6.044, 7.418, 17.975], [5.035, 5.02, 18.452], [3.312, 9.216, 21.846], [7.985, 5.583, 18.162], [5.611, 9.804, 15.543], [4.417, 6.414, 16.907], [8.564, 2.22, 21.846], [0.828, 0.469, 23.608], [7.45, 7.469, 22.137], [1.433, 3.887, 15.225], [3.636, 7.467, 23.661], [10.035, 9.218, 23.246], [6.486, 5.825, 19.487], [8.563, 9.221, 21.859], [3.309, 5.718, 21.845], [8.793, 0.812, 17.368], [0.791, 2.218, 21.653], [7.154, 4.032, 20.092], [7.135, 0.411, 19.996], [0.783, 5.722, 21.657], [3.315, 2.216, 21.852], [6.077, 3.974, 23.609], [6.592, 2.263, 19.397], [3.637, 0.465, 23.665], [6.225, 9.099, 19.399], [2.286, 3.473, 19.836], [4.33, 1.72, 16.02], [2.219, 0.121, 17.516], [7.451, 0.47, 22.142], [1.412, 7.985, 19.525], [8.562, 5.72, 21.856], [6.076, 7.464, 23.604], [7.978, 7.418, 17.175], [7.448, 3.97, 22.137], [3.042, 9.174, 18.913], [4.783, 2.217, 23.241], [9.825, 7.654, 18.202], [6.037, 2.224, 21.658], [2.754, 5.49, 18.162], [0.827, 7.47, 23.618], [6.038, 9.213, 21.652], [2.199, 3.967, 22.136], [2.2, 0.466, 22.138], [4.47, 7.421, 15.19], [0.103, 4.982, 18.007], [0.431, 9.358, 15.769], [8.41, 2.635, 18.38], [2.98, 5.474, 13.295], [2.142, 1.629, 13.342], [8.955, 1.128, 15.483], [2.614, 2.848, 17.446], [9.014, 3.974, 15.932], [3.404, 3.855, 18.63], [5.301, 0.55, 16.693], [0.132, 8.003, 14.76], [6.68, 1.342, 17.321], [9.06, 4.208, 17.678], [3.429, 2.878, 13.701], [2.298, 0.74, 11.903], [2.219, 5.42, 14.853], [1.727, 1.404, 15.044], [1.849, 10.287, 15.808], [10.433, 8.311, 13.024], [3.011, 3.012, 15.596], [2.298, 0.318, 20.011]]}, "structure_after_r2SCAN": {"cell_angstrom": [10.5, 10.5, 29.0], "elements": "Si O O O O O O Si O Si O O Si O Si Si O O O O O O O Si O Si Si Si O Si O O Si O Si O O O Si Si O O O O O O Si Si O O O O O O Si Si O O O O O Si Si O O O O Si O Si O Si Hf O O Hf O O Hf Hf Hf O O Hf O O Hf O O O O O O Hf Hf O O Hf O O O O O O O O Hf O O Hf O O Hf Hf O O Hf O O O O O O Hf O Hf O O O Hf O O O Hf Hf Hf Hf O O O O O Hf Hf O O O O O Al O O O V V Al O Al O O Al O Al O Al O", "tags": "1110101010101110100110010101011000111110100101100001110011010011010000012111122211122211212122121112111211122212212212112221211112122121212122221111111111111111111111", "positions_angstrom": [[6.755, 4.033, 11.746], [3.404, 9.64, 10.634], [2.558, 4.19, 11.208], [4.388, 4.452, 6.215], [3.019, 10.272, 14.496], [7.135, 4.186, 6.148], [10.028, 5.316, 13.546], [8.097, 5.47, 6.523], [6.904, 2.527, 12.282], [2.338, 1.19, 5.959], [6.557, 1.318, 9.931], [5.652, 2.505, 7.592], [5.57, 7.488, 9.8], [6.854, 6.494, 10.051], [9.455, 5.324, 12.064], [0.326, 8.301, 8.584], [7.261, 7.799, 13.042], [5.387, 7.601, 8.192], [7.51, 8.94, 7.126], [7.17, 10.428, 12.206], [5.225, 4.554, 11.826], [2.685, 3.723, 7.927], [7.8, 0.941, 7.716], [1.044, 3.536, 11.124], [9.202, 10.196, 5.57], [6.392, 1.175, 11.536], [0.176, 9.542, 5.902], [3.657, 4.6, 12.366], [9.549, 5.746, 5.822], [3.46, 0.71, 10.936], [9.473, 6.831, 11.576], [5.148, 8.707, 5.93], [6.307, 1.23, 8.364], [0.181, 9.492, 7.516], [2.772, 8.194, 10.297], [7.833, 5.001, 12.57], [10.072, 8.59, 9.986], [4.041, 7.154, 10.275], [7.309, 5.196, 9.212], [5.132, 10.328, 6.187], [1.407, 7.416, 15.343], [1.743, 5.409, 5.987], [5.978, 4.854, 8.429], [0.76, 3.013, 12.675], [0.517, 6.892, 7.794], [3.435, 1.657, 9.6], [4.321, 9.35, 14.435], [0.481, 6.482, 6.22], [0.49, 7.967, 5.434], [2.345, 2.781, 5.501], [3.814, 0.568, 5.642], [6.094, 8.726, 10.695], [1.95, 8.427, 8.943], [1.064, 2.666, 9.742], [2.765, 4.144, 6.357], [6.256, 7.944, 6.862], [7.509, 4.034, 10.305], [5.021, 9.198, 13.011], [8.501, 5.274, 8.098], [4.805, 1.095, 11.756], [6.557, 0.323, 5.524], [7.849, 10.387, 6.455], [6.448, 8.952, 12.273], [1.636, 7.626, 11.327], [1.267, 0.123, 5.33], [10.225, 4.482, 10.939], [5.297, 0.058, 7.812], [2.272, 2.344, 8.672], [1.971, 1.234, 7.543], [5.749, 4.013, 7.038], [7.004, 6.656, 6.243], [0.064, 8.04, 11.483], [10.294, 3.095, 22.981], [4.759, 9.011, 19.613], [6.723, 6.921, 15.715], [1.32, 7.399, 17.455], [10.346, 0.902, 18.68], [3.896, 4.843, 23.407], [2.454, 8.342, 21.886], [5.044, 6.592, 22.974], [10.484, 3.714, 14.86], [5.002, 11.038, 18.006], [3.301, 8.614, 17.237], [10.292, 6.594, 22.989], [6.294, 6.593, 21.389], [6.336, 1.342, 23.355], [1.549, 2.26, 18.349], [0.179, 2.963, 17.024], [9.144, 8.345, 23.416], [7.993, 10.215, 17.508], [9.148, 1.351, 23.416], [4.924, 3.443, 18.682], [9.145, 4.842, 23.411], [5.043, 10.089, 22.979], [10.282, 9.666, 19.532], [1.044, 10.087, 21.404], [4.092, 5.354, 15.646], [8.024, 6.456, 14.367], [9.164, 7.895, 15.204], [1.087, 4.845, 23.354], [7.845, 8.512, 19.788], [6.267, 8.229, 17.784], [5.219, 5.852, 18.344], [3.572, 10.091, 21.592], [8.206, 6.444, 17.96], [5.461, 10.152, 15.426], [4.727, 7.104, 16.704], [8.823, 3.095, 21.592], [1.088, 1.344, 23.354], [7.709, 8.344, 21.882], [1.75, 4.737, 15.04], [3.896, 8.342, 23.406], [10.295, 10.093, 22.991], [6.718, 6.678, 19.283], [8.822, 10.096, 21.605], [3.568, 6.592, 21.59], [8.976, 1.695, 16.986], [1.05, 3.093, 21.398], [7.387, 4.869, 19.847], [7.357, 1.266, 19.725], [1.042, 6.597, 21.402], [3.575, 3.091, 21.597], [6.337, 4.849, 23.354], [6.782, 3.106, 19.148], [3.896, 1.34, 23.41], [6.456, 9.948, 19.164], [2.626, 4.474, 19.655], [4.415, 2.26, 15.768], [2.287, 0.77, 17.265], [7.71, 1.345, 21.888], [1.617, 8.787, 19.296], [8.821, 6.595, 21.601], [6.336, 8.339, 23.35], [8.194, 8.259, 16.961], [7.707, 4.845, 21.882], [3.268, 9.945, 18.721], [5.043, 3.092, 22.986], [10.033, 8.495, 17.938], [6.297, 3.099, 21.404], [2.965, 6.236, 17.741], [1.086, 8.344, 23.364], [6.297, 10.088, 21.397], [2.458, 4.842, 21.881], [2.459, 1.341, 21.883], [4.025, 7.81, 14.896], [0.281, 5.808, 17.76], [0.39, 10.04, 15.565], [8.452, 3.48, 18.011], [3.265, 5.982, 13.031], [2.217, 2.149, 13.231], [9.218, 2.119, 15.139], [2.787, 3.547, 17.249], [8.992, 4.963, 15.699], [3.626, 4.645, 18.359], [5.446, 1.14, 16.405], [0.221, 8.616, 14.596], [6.846, 2.002, 16.858], [9.233, 5.039, 17.453], [3.518, 3.377, 13.5], [2.269, 1.072, 11.927], [2.74, 6.279, 14.672], [1.775, 2.128, 14.932], [1.834, 10.961, 15.58], [10.494, 8.822, 12.877], [3.2, 3.701, 15.403], [2.512, 1.17, 19.756]]}, "run_times": ["melt and quench of 2 cells with the learned potential PET-MAD, 64 runs (166 atoms): 2,394 to 5,449 s each on 4 vCPUs (AMD EPYC, Intel Xeon).", "r²SCAN relaxation, 128 runs (166 atoms): 111 to 646 s each on 16 vCPUs (AMD EPYC, Intel Xeon).", "HSE06 single point, 4 runs (166 atoms): 408 to 1,117 s each on 16 vCPUs (AMD EPYC, Intel Xeon)."]}